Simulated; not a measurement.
{"formula": "ZrW2O8", "space_group": "P2_13", "property": "the elastic constants, and the bulk, shear and Young's moduli", "method": {"name": "small strains, starting from the crystal as relaxed in PBEsol", "program": "our DFT code", "run_in": "PBEsol", "as_run": ["Our DFT code strained the relaxed crystal, in PBEsol."], "in_general": "The cell is strained slightly along each independent direction, its atoms are relaxed, and the elastic constants are read from the stresses, in the ground state's own method and magnetic order. The moduli are Hill's means for a dense polycrystal at 0 K. They say how a perfect crystal gives at first, and nothing of when it yields or breaks. Our DFT code, VASP or ABINIT gives the forces and stresses, and our own scripts fit the constants to them. Outside our DFT code they also relax the atoms, and they correct VASP's stress for its cutoff."}, "notes": ["Our DFT code strained the relaxed crystal, in PBEsol."], "structure": {"cell": {"a": 9.2}, "sites": [["Zr", "4a", 0.2519, 0.2519, 0.2519], ["W", "4a", 0.5922, 0.5922, 0.5922], ["W", "4a", 0.8487, 0.8487, 0.8487], ["O", "4a", 0.4844, 0.4844, 0.4844], ["O", "4a", 0.7394, 0.7394, 0.7394], ["O", "12b", 0.0353, 0.8048, 0.816], ["O", "12b", 0.0451, 0.3043, 0.1893]], "relaxed_in": "PBEsol", "starting_structure": "a measured one from the Crystallography Open Database"}, "values": {"bulk_modulus_in_GPa": 98, "shear_modulus_in_GPa": 30, "Young's_modulus_in_GPa": 83}, "notes_on_the_results": {"notes": ["Elastic constants in GPa (atoms relaxed under strains of about 1%): C₁₁ = 150, C₁₂ = 71.7, C₄₄ = 25.7.", "A polycrystal, by Hill's mean: bulk modulus 97.8 GPa, shear modulus 30.4 GPa, Young's modulus 82.7 GPa, Poisson's ratio 0.36."]}, "run_times": {"this_calculation": ["Our DFT code, PBEsol relaxation in a fixed cell for the elastic constants, 3 runs (44 atoms, 32 k-points): from 15 s (3 steps) to 1.7 min (6 steps) on 16 vCPUs, summing to 3.1 min."]}}